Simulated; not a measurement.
{"formula": "ZnNi2O4", "space_group": "I4_1/a", "property": "lattice thermal conductivity", "of": {"temperature_K": 600}, "method": {"name": "the phonons' Boltzmann equation with three-phonon, four-phonon and isotope scattering but none by spins, and wave-like tunnelling between branches, on forces from r²SCAN+U", "program": "The DFT code, phono3py 4.13 and FourPhonon 1.3, with our own scripts for the force constants", "known_error": "In our test of r²SCAN near 300 K on 44 crystals that are bonded in three dimensions, it lay typically 13% above single crystals' measured values and 50% above polycrystals', and one in ten was off by a factor of 2. None of those was a metal or a magnet, or held hydrogen."}, "notes": ["The crystal is taken as perfectly ordered, and any mixing of its elements on one kind of site, as in a solid solution, would usually lower the conductivity, and greatly if their masses differ widely.", "The conductivity is a mean over directions, for the perfect lattice as it is at 0 K, whether or not that survives to this temperature.", "The force constants were fitted to the forces in 100 randomly displaced supercells, without the long-range forces of Born charges, for which the crystal's gap in r²SCAN+U is too narrow.", "The forces are those of the ferromagnetic state that was calculated, at 0 K. Heat that the spins carry is left out, and so is their scattering of phonons. That scattering would lower the lattice's part, above all where the spins are disordered. In our test at 300 K, MnF₂, MnO and MnTe, and NiO and Fe₂O₃ with a U, came out at 0.7 to 1.4 times their measured conductivities, but Cr₂O₃ at 3.4 times.", "The strongest bonds set the cubic forces' share, which says little of a loosely held atom.", "The carriers' medians are weighted by the heat that each mode carries, and that of the free path needn't be the product of the other two. These medians follow whichever modes still carry the heat, so more scattering can raise them.", "Branches are counted from the lowest at each wavevector.", "The phonons' mesh has 490 wavevectors, and a listed mode's share of the heat is that of all its equivalent wavevectors together. The modes nearest Γ also stand for the longer waves that the mesh misses, so their shares, and those of the lowest frequencies, depend on the mesh.", "Tunnelling between branches is in the conductivity, and is left out of the shares of the heat and of the medians.", "The heat capacity and the diffusivity too are the vibrations' alone.", "Wavevectors q are in the reciprocal axes of the conventional cell.", "The remaining notes are on the crystal's structure and ground state.", "In our tests on oxides, the gap in r²SCAN with a U missed measured ones by 0.5 eV on average, and was about as often too wide as too narrow.", "r²SCAN+U can choose the wrong magnetic order, or give one to a crystal that really has none."], "structure": {"origin_choice": 2, "cell": {"a": 5.861, "c": 8.013}, "sites": [["Zn", "4a", 0, 0.25, 0.125], ["Ni", "8d", 0, 0, 0.5], ["O", "16f", 0.0225, 0.0224, 0.7356]], "relaxed_in": "r²SCAN+U (U = 2.4 eV on Ni)", "starting_structure": "a calculated one from the Materials Project"}, "values": {"conductivity_W_per_m_K": 9.5, "conductivity_by_axis_W_per_m_K": {"a": 9.2, "b": 9.2, "c": 10}, "isotopically_pure_conductivity_W_per_m_K": 9.6, "conductivity_in_100_nm_grains_W_per_m_K": 6.4, "conductivity_by_axis_within_one_100_nm_grain_W_per_m_K": {"a": 6.1, "b": 6.1, "c": 6.8}, "frequency_below_which_heat_is_carried_in_100_nm_grains_cm-1": {"50%": 96, "90%": 267}, "percent_of_heat_by_the_lowest_three_branches_in_100_nm_grains": 76, "lattice_thermal_diffusivity_mm2_per_s": 2.4, "isochoric_heat_capacity_MJ_per_m3_K": 3.89, "heat_carriers": {"median_free_path_nm": 40, "median_speed_km_per_s": 3.6, "median_lifetime_ps": 9.3, "percent_of_heat_capacity_that_carries_half_the_heat": 0.7}, "frequency_below_which_heat_is_carried_cm-1": {"50%": 81, "90%": 224}, "percent_of_heat_by_frequency_cm-1": {"0 to 50": 22, "50 to 100": 45, "100 to 150": 18, "150 to 200": 3, "200 to 250": 5, "250 to 300": 3, "over 300": 5}, "percent_of_heat_by_branch": {"1": 24, "2": 35, "3": 24, "4": 1, "5": 1, "6": 1, "7 to 42": 14}, "modes_that_carry_the_most_heat": [{"branch": 3, "at": "q = (1/7, 0, 0)", "equivalent_wavevectors": 4, "frequency_cm-1": 56, "speed_km_per_s": 6.7, "lifetime_ps": 26, "percent_of_heat": 5.9}, {"branch": 3, "at": "q = (1/7, 0, 1/5)", "equivalent_wavevectors": 8, "frequency_cm-1": 83, "speed_km_per_s": 6.8, "lifetime_ps": 12, "percent_of_heat": 5.0}, {"branch": 2, "at": "q = (1/7, 0, 0)", "equivalent_wavevectors": 4, "frequency_cm-1": 32, "speed_km_per_s": 4.0, "lifetime_ps": 55, "percent_of_heat": 4.3}, {"branch": 2, "at": "q = (1/7, 1/7, 1/5)", "equivalent_wavevectors": 8, "frequency_cm-1": 55, "speed_km_per_s": 3.8, "lifetime_ps": 29, "percent_of_heat": 3.3}, {"branch": 1, "at": "q = (1/7, 1/7, 0)", "equivalent_wavevectors": 4, "frequency_cm-1": 43, "speed_km_per_s": 3.7, "lifetime_ps": 49, "percent_of_heat": 2.9}, {"branch": 2, "at": "q = (1/7, 0, 1/5)", "equivalent_wavevectors": 8, "frequency_cm-1": 40, "speed_km_per_s": 3.5, "lifetime_ps": 24, "percent_of_heat": 2.7}, {"branch": 1, "at": "q = (0, 0, 1/5)", "equivalent_wavevectors": 2, "frequency_cm-1": 33, "speed_km_per_s": 3.9, "lifetime_ps": 62, "percent_of_heat": 2.5}, {"branch": 2, "at": "q = (0, 0, 1/5)", "equivalent_wavevectors": 2, "frequency_cm-1": 33, "speed_km_per_s": 3.9, "lifetime_ps": 62, "percent_of_heat": 2.5}], "heat_capacity_weighted_anharmonic_linewidth_percent_of_frequency": 2.4, "cubic_forces_at_classical_thermal_displacements_percent_of_harmonic": 23, "four_phonon_percent_of_heat_carrying_phonons_scattering": 6, "tunnelling_percent_of_conductivity": 6}, "ground_state": {"method": "r²SCAN+U", "program": "dft", "energy_above_hull_meV_per_atom": 0, "magnetic_order": "ferromagnetic"}, "notes_on_the_results": {"notes": ["The conductivity would be 6% higher without four-phonon scattering, and unchanged in the relaxation-time approximation.", "Our own correction for the longest sound waves, which phono3py's mesh samples poorly, gives 15% of the conductivity.", "The grains' walls are taken to scatter every phonon. The conductivity in grains includes 0.58 W/(m K) of tunnelling, which was calculated again with the walls' scattering added to the modes' widths. The values by axis within one grain include tunnelling.", "Tunnelling isn't calculated again for the mean values without four-phonon scattering and with one isotope of each element, but is held at 0.58 W/(m K).", "By the fitted force constants, the lowest optical mode at Γ is 168 cm⁻¹, moving the atoms mostly perpendicular to c, with 89% of its kinetic energy on Zn and 11% on O; and the lowest mode of the waves that double the cell, at q = (1/2, 0, 1/2), is 94 cm⁻¹, with 51% of its kinetic energy on Ni, 27% on O and 22% on Zn. A mode can be low because its atoms are heavy, so these shares needn't show which atom is held most loosely.", "A separate calculation of its harmonic spectrum, by frozen waves, found no imaginary mode at its own wavevectors.", "The remaining notes are on the crystal's structure and ground state.", "The crystal's relaxation began in space group P-1 with 14 atoms in the primitive cell, and ended within 0.03 Å of the higher symmetry of space group I4_1/a."]}, "run_times": {"this_property": ["Drawing of randomly displaced supercells: 2 s on 4 vCPUs (Intel Xeon).", "r²SCAN+U single point, 104 runs (spin-polarised): from 26 s (42 atoms, 45 k-points) to 9.3 min (70 atoms, 72 k-points) on 16 vCPUs, summing to 3.0 h.", "phono3py and FourPhonon, phonon Boltzmann transport with three-phonon scattering and randomly sampled four-phonon processes, after a fit of force constants to given forces (14 atoms, 490 three-phonon q-points): 6.0 min on 16 vCPUs (AMD EPYC).", "Together these used 50 vCPU-hours."]}}